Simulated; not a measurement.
{"formula": "ZnVSiO5", "space_group": "P-1", "property": "a calculation that gave no result", "of": {"calculation": "magnetocrystalline anisotropy", "settings": {"functional": "r2SCAN", "self-consistent": false}}, "method": {"name": "magnetocrystalline anisotropy, for the crystal as relaxed in r²SCAN+U (U = 1 eV on V)", "program": "dft"}, "notes": ["The remaining notes are on the crystal's structure and ground state.", "r²SCAN+U can choose the wrong magnetic order, or give one to a crystal that really has none.", "A U can give moments to a compound with one d electron that really has none, as it does the metal SrVO₃, and VO₂, whose ions really pair."], "caution": "The crystal's structure or ground state is in some doubt; see the notes after the results.", "structure": {"cell": {"a": 5.139, "b": 5.46, "c": 7.087, "alpha": 106.6, "beta": 107.04, "gamma": 101.23}, "sites": [["Zn", "2i", 0.274, 0.6627, 0.2733], ["V", "1a", 0, 0, 0], ["V", "1b", 0, 0, 0.5], ["Si", "2i", 0.3154, 0.6461, 0.7571], ["O", "2i", 0.0818, 0.6514, 0.8727], ["O", "2i", 0.1026, 0.955, 0.2715], ["O", "2i", 0.2389, 0.7682, 0.5719], ["O", "2i", 0.3379, 0.3415, 0.6667], ["O", "2i", 0.3653, 0.1888, 0.0675]], "relaxed_in": "r²SCAN+U (U = 1 eV on V)", "starting_structure": "a calculated one from the Alexandria database"}, "ground_state": {"method": "r²SCAN+U", "program": "dft", "energy_above_hull_meV_per_atom": 46, "magnetic_order": "ferromagnetic", "kind_of_order_is_decided_in_this_method": false}, "notes_on_the_results": {"notes": ["The anisotropy is not settled, since second variation couldn't be solved, and self-consistent runs alone aren't made for an order of so low a symmetry. The finest k-mesh has 96 points, with a smearing of 0.05 eV.", "The remaining notes are on the crystal's structure and ground state.", "The magnetic order is undecided, since the lowest states are too close to rank with confidence.", "The gap depends on the order: in r²SCAN+U and on the same k-points, another state, with opposed spins and no net moment, has a gap that is 0.11 eV wider."]}, "run_times": {"this_calculation": ["r²SCAN single point with force-theorem magnetic anisotropy, stopped by an error (16 atoms, 60 k-points, spin-polarised): 32 s on 16 vCPUs (AMD EPYC).", "r²SCAN single point, 2 runs (16 atoms, spin-polarised): 14 s (60 k-points) and 20 s (96 k-points) on 16 vCPUs (AMD EPYC).", "pymatgen, Ewald sums of magnetic dipoles: 1 s on 4 vCPUs (AMD EPYC).", "Together these used 18 vCPU-minutes."]}}